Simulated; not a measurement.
{"formula": "Fe2CoIr5", "space_group": "I4/mmm", "property": "orbital make-up of the electronic states", "method": {"name": "r²SCAN, with Löwdin's projections of the states", "program": "our DFT code", "known_error": "In our tests on 61 crystals, our DFT code and VASP agreed within 0.05 eV on a centre and 1 point on a share nine times in ten, but another choice of orbitals often changes a share by 10 to 60% of itself, and typically moves a centre by 0.1 eV, or by 0.3 for an early metal's d and 0.7 for a metal's p."}, "notes": ["Our DFT code projects the states on free atoms' orbitals, made orthogonal by Löwdin's method, and our own script averages over energy, so counts and shares are approximate.", "A shell's centre is the mean energy of the middle 80% of its filled states, over all its element's atoms, and its marks are the means around their 10% and 90% points. Its count includes its share of the bonds, so a formally empty shell has one too.", "Energies are from the Fermi level, and states are counted down to −12 eV. A shell may have gaps between its marks, so its centre is a mean and needn't be a level. Weight in a distant band can pull a mark far out, and the centre too.", "Densities of states are of both spins, and are converged to about 5%, except beside narrow peaks and in dips. Those at the Fermi level are averaged over about 0.1 eV, so beside a steep edge they take in its tail.", "The rest of the states lies in shells that aren't named, such as most elements' outer s, or in no orbital, as between the atoms. Most metals' empty p shells aren't projected on, so their neighbours' counts and shares take in part of that weight.", "These states are calculated without spin–orbit coupling, which would split Ir 5d.", "The remaining notes are on the crystal's structure and ground state.", "r²SCAN puts the magnetic metals Cr, Fe and Co too low in energy beside many of their compounds, so one that has been made can seem unstable, most of all where that element is among its competing phases.", "r²SCAN can give a metal moments that are too large, or that the real one lacks, and can choose the wrong order."], "structure": {"cell": {"a": 5.385, "c": 7.411}, "sites": [["Fe", "4c", 0, 0.5, 0], ["Co", "2a", 0, 0, 0], ["Ir", "2b", 0, 0, 0.5], ["Ir", "8f", 0.25, 0.25, 0.25]], "relaxed_in": "r²SCAN", "starting_structure": "a calculated one from the Alexandria database"}, "values": {"filled_shells": {"Fe 3d": {"electrons_per_atom": 6.5, "centre_eV": -3.55, "lower_mark_eV": -5.8, "upper_mark_eV": -1.1}, "Co 3d": {"electrons_per_atom": 7.6, "centre_eV": -2.61, "lower_mark_eV": -4.9, "upper_mark_eV": -0.6}, "Ir 5d": {"electrons_per_atom": 8.0, "centre_eV": -3.51, "lower_mark_eV": -6.3, "upper_mark_eV": -0.7}}, "states_at_the_fermi_level_per_eV_per_atom": 0.92, "mean_states_per_eV_per_atom_in_ranges_from_the_fermi_level": {"−1.5 to 0 eV": 1.13, "−0.3 to 0 eV": 0.91, "0 to 0.3 eV": 0.86, "0 to 1.5 eV": 1.01}, "shares_at_the_fermi_level_percent": {"Ir 5d": 64, "Fe 3d": 15, "Co 3d": 10, "the rest": 10}, "states_at_the_fermi_level_per_eV_per_atom_of_its_element": {"Fe 3d": 0.57, "Co 3d": 0.74, "Ir 5d": 0.95}}, "ground_state": {"method": "r²SCAN", "program": "our DFT code", "energy_above_hull_meV_per_atom": 51, "magnetic_order": "antiferromagnetic"}, "notes_on_the_results": {"notes": ["Within 1.5 eV of the Fermi level the density of states, per eV and atom and averaged over about 0.1 eV, is highest (1.98) at +1.45 eV. Within 1.5 eV of the Fermi level it is lowest (0.58) at +0.65 eV."]}, "run_times": {"this_property": ["Our DFT code, r²SCAN single point with density of states (16 atoms, 245 k-points, 1,296-point k-mesh for the density of states, spin-polarised): 41 s on 16 vCPUs (AMD EPYC)."]}}